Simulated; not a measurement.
{"series": "Exchange of X in LaX3 with NH3, in the gas", "what_changes": "the ligand X", "about": "These values are gathered from the members' own records, and the series may have further members that aren't given here. A pair of members is compared in the methods that have both. The methods disagree on it if two put it in opposite orders, each by more than any stated margin, and it's otherwise too close to tell if one is within that margin. Signs are counted likewise. A percentage is null where the mean size is within the margin. Agreement between methods doesn't show that they're right.", "quantities": [{"quantity": "the reaction's enthalpy at 298 K, in kJ/mol", "methods_and_checks": ["Single points, in Gaussian bases, on PBE0-D3(BJ) structures, with shared vibrational and spin–orbit terms. CCSD(T) is in a triple-zeta basis, with MP2's correction to quadruple zeta. A member may never have been made. The check that follows covers only the members that are marked as within it. On 30 measured exchange enthalpies (nearly all the mean, per ligand, of replacing all of a centre's halides, methyls or hydrides with HF or water), ωB97M-V is off by a mean of 5 kJ/mol (11%), and passes the marks that were set beforehand."], "members": [{"member": "LaCp3 (X = Cp)", "ωB97M-V": 134.2, "PBE0-D3(BJ)": 130.3, "r²SCAN-D4": 128.6, "ωB97M(2)": 137.7, "CCSD(T)": 130.9}, {"member": "La(iPrCp)3 (X = iPrCp, isopropylcyclopentadienyl)", "ωB97M-V": 134.7, "PBE0-D3(BJ)": 128.5, "r²SCAN-D4": 123.7, "ωB97M(2)": 136.9}, {"member": "LaH3 (X = H)", "ωB97M-V": -105.8, "PBE0-D3(BJ)": -103.0, "r²SCAN-D4": -111.5, "ωB97M(2)": -108.5, "CCSD(T)": -107.0}, {"member": "LaMe3 (X = Me)", "ωB97M-V": -121.0, "PBE0-D3(BJ)": -115.6, "r²SCAN-D4": -119.2, "ωB97M(2)": -122.5, "CCSD(T)": -119.6}, {"member": "LaEt3 (X = Et)", "ωB97M-V": -111.8, "PBE0-D3(BJ)": -105.8, "r²SCAN-D4": -107.9, "ωB97M(2)": -112.6, "CCSD(T)": -111.0}, {"member": "LaF3 (X = F)", "ωB97M-V": 140.5, "PBE0-D3(BJ)": 136.7, "r²SCAN-D4": 144.9, "ωB97M(2)": 139.5, "CCSD(T)": 131.7}, {"member": "LaCl3 (X = Cl)", "ωB97M-V": 117.4, "PBE0-D3(BJ)": 118.7, "r²SCAN-D4": 120.6, "ωB97M(2)": 117.9, "CCSD(T)": 116.2}, {"member": "LaBr3 (X = Br)", "ωB97M-V": 117.3, "PBE0-D3(BJ)": 121.2, "r²SCAN-D4": 121.7, "ωB97M(2)": 122.9, "CCSD(T)": 119.5}, {"member": "LaI3 (X = I)", "ωB97M-V": 101.6, "PBE0-D3(BJ)": 108.7, "r²SCAN-D4": 107.2, "ωB97M(2)": 110.9, "CCSD(T)": 108.4}, {"member": "La(NMe2)3 (X = NMe2, dimethylamido)", "ωB97M-V": 0.3, "PBE0-D3(BJ)": 4.6, "r²SCAN-D4": 4.4, "ωB97M(2)": 2.7, "CCSD(T)": 4.7}, {"member": "La(NEtMe)3 (X = NEtMe, ethylmethylamido)", "ωB97M-V": -1.2, "PBE0-D3(BJ)": 1.1, "r²SCAN-D4": 3.5, "ωB97M(2)": -0.3, "CCSD(T)": 0.9}, {"member": "La(NEt2)3 (X = NEt2, diethylamido)", "ωB97M-V": 4.0, "PBE0-D3(BJ)": 6.5, "r²SCAN-D4": 6.0, "ωB97M(2)": 6.0, "CCSD(T)": 8.2}, {"member": "La(OMe)3 (X = OMe, methoxo)", "ωB97M-V": 85.6, "PBE0-D3(BJ)": 85.0, "r²SCAN-D4": 89.2, "ωB97M(2)": 87.1, "CCSD(T)": 84.3}, {"member": "La(OEt)3 (X = OEt, ethoxo)", "ωB97M-V": 86.4, "PBE0-D3(BJ)": 86.5, "r²SCAN-D4": 90.2, "ωB97M(2)": 88.5, "CCSD(T)": 86.7}, {"member": "La(OiPr)3 (X = OiPr, isopropoxo)", "ωB97M-V": 88.0, "PBE0-D3(BJ)": 88.7, "r²SCAN-D4": 91.6, "ωB97M(2)": 90.6, "CCSD(T)": 89.5}, {"member": "La(OtBu)3 (X = OtBu, tert-butoxo)", "ωB97M-V": 89.7, "PBE0-D3(BJ)": 90.0, "r²SCAN-D4": 92.6, "ωB97M(2)": 92.8, "CCSD(T)": 91.8}, {"member": "La(iPr-fmd)3 (X = iPr-fmd, N,N'-diisopropylformamidinato)", "ωB97M-V": 115.0, "PBE0-D3(BJ)": 110.2, "r²SCAN-D4": 106.1, "ωB97M(2)": 117.8}], "agreement": {"margin": 4.0, "all methods": {"on_each_member's_sign": {"agree": 14, "disagree": 0, "too_close_to_tell": 3}, "on_each_pair's_order": {"agree": 117, "disagree": 0, "too_close_to_tell": 19}}, "PBE0-D3(BJ) against ωB97M-V": {"on_each_member's_sign": {"agree": 14, "disagree": 0, "too_close_to_tell": 3}, "on_each_pair's_order": {"agree": 123, "disagree": 0, "too_close_to_tell": 13}, "mean_difference": 1.02, "mean_absolute_difference_as_percent_of_the_mean_size": 3.6, "mean_absolute_difference_in_changes_between_members_as_percent_of_their_mean_size": 4.6}, "r²SCAN-D4 against ωB97M-V": {"on_each_member's_sign": {"agree": 14, "disagree": 0, "too_close_to_tell": 3}, "on_each_pair's_order": {"agree": 119, "disagree": 0, "too_close_to_tell": 17}, "mean_difference": 0.988, "mean_absolute_difference_as_percent_of_the_mean_size": 5.1, "mean_absolute_difference_in_changes_between_members_as_percent_of_their_mean_size": 5.3}, "ωB97M(2) against ωB97M-V": {"on_each_member's_sign": {"agree": 14, "disagree": 0, "too_close_to_tell": 3}, "on_each_pair's_order": {"agree": 123, "disagree": 0, "too_close_to_tell": 13}, "mean_difference": 1.91, "mean_absolute_difference_as_percent_of_the_mean_size": 2.9, "mean_absolute_difference_in_changes_between_members_as_percent_of_their_mean_size": 3.1}, "CCSD(T) against ωB97M-V": {"on_each_member's_sign": {"agree": 12, "disagree": 0, "too_close_to_tell": 3}, "on_each_pair's_order": {"agree": 95, "disagree": 0, "too_close_to_tell": 10}, "mean_difference": 0.667, "mean_absolute_difference_as_percent_of_the_mean_size": 3.2, "mean_absolute_difference_in_changes_between_members_as_percent_of_their_mean_size": 3.9}}}, {"quantity": "the saddle point's enthalpy over the separate reactants at 298 K, in kJ/mol", "methods_and_checks": ["Single points, in Gaussian bases, on PBE0-D3(BJ) structures, with shared vibrational and spin–orbit terms. CCSD(T) is in a triple-zeta basis, with MP2's correction to quadruple zeta. A member may never have been made. The check that follows covers only the members that are marked as within it. A check on 9 measured activation energies (of β-hydride elimination from alkyls of B, Al and Ga, and of the decay of SiH4, Si2H6 and GeH4) missed its marks, as only 5 gave a saddle in PBE0. With ωB97M-V added for such saddles, 9 of the same cases give one, and ωB97M-V is off by a mean of 10 kJ/mol (6.3%), and most on Si2H6, whose saddle lies under its products. Its changes between like molecules are 83% off, and too few are clear for a verdict. Any complex of the two reactants isn't calculated here. Where a Lewis acid meets a base such as NH3 or H2O, the barrier from their complex can be higher by 100 kJ/mol or more."], "members": [{"member": "LaCp3 (X = Cp)", "note": "In enthalpy the saddle lies below the separate products, so parting those takes more than this barrier.", "ωB97M-V": 93.0, "PBE0-D3(BJ)": 82.8, "r²SCAN-D4": 71.0, "ωB97M(2)": 94.6, "CCSD(T)": 90.5}, {"member": "La(iPrCp)3 (X = iPrCp, isopropylcyclopentadienyl)", "note": "In enthalpy the saddle lies below the separate products, so parting those takes more than this barrier.", "ωB97M-V": 96.3, "PBE0-D3(BJ)": 84.5, "r²SCAN-D4": 73.1, "ωB97M(2)": 96.8}, {"member": "LaH3 (X = H)", "note": "The saddle lies below the separate reactants, which first bind to each other.", "ωB97M-V": -59.3, "PBE0-D3(BJ)": -70.9, "r²SCAN-D4": -76.8, "ωB97M(2)": -61.9, "CCSD(T)": -59.7}, {"member": "LaMe3 (X = Me)", "note": "The saddle lies below the separate reactants, which first bind to each other.", "ωB97M-V": -42.9, "PBE0-D3(BJ)": -49.7, "r²SCAN-D4": -50.9, "ωB97M(2)": -43.0, "CCSD(T)": -41.1}, {"member": "LaEt3 (X = Et)", "note": "The saddle lies below the separate reactants, which first bind to each other.", "ωB97M-V": -26.3, "PBE0-D3(BJ)": -31.2, "r²SCAN-D4": -33.3, "ωB97M(2)": -25.8, "CCSD(T)": -27.0}, {"member": "La(NMe2)3 (X = NMe2, dimethylamido)", "note": "The saddle lies below the separate reactants, which first bind to each other. In enthalpy the saddle lies below the separate products, so parting those takes more than this barrier.", "ωB97M-V": -35.2, "PBE0-D3(BJ)": -41.9, "r²SCAN-D4": -41.1, "ωB97M(2)": -35.1, "CCSD(T)": -36.6}, {"member": "La(NEtMe)3 (X = NEtMe, ethylmethylamido)", "note": "The saddle lies below the separate reactants, which first bind to each other. In enthalpy the saddle lies below the separate products, so parting those takes more than this barrier.", "ωB97M-V": -38.4, "PBE0-D3(BJ)": -44.8, "r²SCAN-D4": -41.4, "ωB97M(2)": -37.8, "CCSD(T)": -39.4}, {"member": "La(NEt2)3 (X = NEt2, diethylamido)", "note": "The saddle lies below the separate reactants, which first bind to each other. In enthalpy the saddle lies below the separate products, so parting those takes more than this barrier.", "ωB97M-V": -39.3, "PBE0-D3(BJ)": -47.7, "r²SCAN-D4": -43.5, "ωB97M(2)": -39.1}, {"member": "La(OMe)3 (X = OMe, methoxo)", "note": "PBE0-D3(BJ) gave no saddle here that could be followed down to both sides, so for this barrier the structures and vibrations of the saddle and the reactants are ωB97M-V's. The saddle lies below the separate reactants, which first bind to each other. In enthalpy the saddle lies below the separate products, so parting those takes more than this barrier.", "ωB97M-V": -7.4, "PBE0-D3(BJ)": -11.5, "r²SCAN-D4": -8.6, "ωB97M(2)": -8.1, "CCSD(T)": -12.2}, {"member": "La(OEt)3 (X = OEt, ethoxo)", "note": "The saddle lies below the separate reactants, which first bind to each other. In enthalpy the saddle lies below the separate products, so parting those takes more than this barrier.", "ωB97M-V": -5.3, "PBE0-D3(BJ)": -8.4, "r²SCAN-D4": -3.9, "ωB97M(2)": -5.1, "CCSD(T)": -8.7}, {"member": "La(OiPr)3 (X = OiPr, isopropoxo)", "note": "The saddle lies below the separate reactants, which first bind to each other. In enthalpy the saddle lies below the separate products, so parting those takes more than this barrier.", "ωB97M-V": -7.0, "PBE0-D3(BJ)": -9.5, "r²SCAN-D4": -5.3, "ωB97M(2)": -6.3, "CCSD(T)": -9.4}, {"member": "La(OtBu)3 (X = OtBu, tert-butoxo)", "note": "The saddle lies below the separate reactants, which first bind to each other. In enthalpy the saddle lies below the separate products, so parting those takes more than this barrier.", "ωB97M-V": -8.0, "PBE0-D3(BJ)": -10.6, "r²SCAN-D4": -6.4, "ωB97M(2)": -6.6}, {"member": "La(iPr-fmd)3 (X = iPr-fmd, N,N'-diisopropylformamidinato)", "note": "In enthalpy the saddle lies below the separate products, so parting those takes more than this barrier.", "ωB97M-V": 0.5, "PBE0-D3(BJ)": -5.1, "r²SCAN-D4": -11.3, "ωB97M(2)": 3.9}], "agreement": {"margin": 4.0, "all methods": {"on_each_member's_sign": {"agree": 11, "disagree": 0, "too_close_to_tell": 2}, "on_each_pair's_order": {"agree": 62, "disagree": 3, "too_close_to_tell": 13}}, "PBE0-D3(BJ) against ωB97M-V": {"on_each_member's_sign": {"agree": 12, "disagree": 0, "too_close_to_tell": 1}, "on_each_pair's_order": {"agree": 67, "disagree": 0, "too_close_to_tell": 11}, "mean_difference": -6.52, "mean_absolute_difference_as_percent_of_the_mean_size": 18.5, "mean_absolute_difference_in_changes_between_members_as_percent_of_their_mean_size": 7.6}, "r²SCAN-D4 against ωB97M-V": {"on_each_member's_sign": {"agree": 11, "disagree": 0, "too_close_to_tell": 2}, "on_each_pair's_order": {"agree": 63, "disagree": 3, "too_close_to_tell": 12}, "mean_difference": -7.62, "mean_absolute_difference_as_percent_of_the_mean_size": 23.6, "mean_absolute_difference_in_changes_between_members_as_percent_of_their_mean_size": 19.9}, "ωB97M(2) against ωB97M-V": {"on_each_member's_sign": {"agree": 12, "disagree": 0, "too_close_to_tell": 1}, "on_each_pair's_order": {"agree": 67, "disagree": 0, "too_close_to_tell": 11}, "mean_difference": 0.446, "mean_absolute_difference_as_percent_of_the_mean_size": 2.7, "mean_absolute_difference_in_changes_between_members_as_percent_of_their_mean_size": 2.9}, "CCSD(T) against ωB97M-V": {"on_each_member's_sign": {"agree": 9, "disagree": 0}, "on_each_pair's_order": {"agree": 31, "disagree": 0, "too_close_to_tell": 5}, "mean_difference": -1.64, "mean_absolute_difference_as_percent_of_the_mean_size": 5.8, "mean_absolute_difference_in_changes_between_members_as_percent_of_their_mean_size": 5.0}}}]}